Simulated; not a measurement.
{"formula": "Li6Pu2O7", "space_group": "P-1", "property": "magnetic ground state among collinear orders", "method": {"name": "r²SCAN+U (U = 1 eV on Pu)", "program": "dft", "known_error": "Our tests don't give its error for the magnetic order of a compound of Np or Pu, and it can choose the wrong order, or give one to a crystal that really has none."}, "notes": ["The moments are spins alone, and a site's is that within a sphere whose radius is about 0.4 of its atom's shortest bond.", "A label such as O2 counts that element's sites, in the structure's order.", "The values with spin–orbit coupling rest on a further run, with no atom moved and the spins started along c. All the others leave it out. A small change in an actinide's spin doesn't show that the coupling matters little.", "The moments on plutonium are the spins alone, without the orbital moment, which opposes the spin and is usually as large or larger. The real moments on plutonium, and their order, may be quite different, or they may vanish.", "With spin–orbit coupling a gap in r²SCAN+U is usually too narrow, so it needn't be nearer the real one than the gap without."], "caution": "Some of these results are doubtful; see the notes after them.", "values": {"magnetic_order": "antiferromagnetic", "kind_of_order_is_decided_in_this_method": true, "net_moment_μB_per_formula_unit": 0.0, "site_moments_μB": {"Pu": [3.48, -3.48], "O2": [0.04, -0.04], "O4": [0.04, -0.04]}, "with_spin_orbit": {"sizes_of_spin_moments_μB": {"Pu": 3.31}}, "without_it_on_the_same_k_points": {"sizes_of_spin_moments_μB": {"Pu": 3.48}}, "list_of_orders": [{"order": "the ground state's order (spins opposed in all of the Pu–Pu pairs at 3.55 Å, all at 4.60 Å and all at 5.33 Å)", "energy_meV_per_magnetic_atom": -3.7}, {"order": "spins opposed in all of the Pu–Pu pairs at 3.55 Å, all at 4.60 Å and none at 5.33 Å", "energy_meV_per_magnetic_atom": -3.4}, {"order": "spins opposed in none of the Pu–Pu pairs at 3.55 Å, all at 4.60 Å and none at 5.33 Å", "energy_meV_per_magnetic_atom": -3.1}, {"order": "spins opposed in none of the Pu–Pu pairs at 3.55 Å, all at 4.60 Å and all at 5.33 Å", "energy_meV_per_magnetic_atom": -3.1}, {"order": "parallel spins", "energy_meV_per_magnetic_atom": 0}]}, "structure": {"cell": {"a": 5.915, "b": 5.653, "c": 5.975, "alpha": 66.95, "beta": 86.42, "gamma": 85.31}, "sites": [["Li", "2i", 0.1713, 0.2116, 0.1607], ["Li", "2i", 0.1284, 0.4158, 0.6641], ["Li", "2i", 0.5291, 0.7682, 0.5719], ["Pu", "2i", 0.3316, 0.7451, 0.0587], ["O", "1a", 0, 0, 0], ["O", "2i", 0.1798, 0.4303, 0.342], ["O", "2i", 0.3399, 0.5044, 0.8359], ["O", "2i", 0.4506, -0.0075, 0.248]], "relaxed_in": "r²SCAN+U (U = 1 eV on Pu)", "starting_structure": "a calculated one from the Open Quantum Materials Database"}, "ground_state": {"method": "r²SCAN+U", "program": "dft", "energy_above_hull_meV_per_atom": 48}, "notes_on_the_results": {"notes": ["By their coarse meshes of k-points, the list's energies can be several meV off.", "The crystal's relaxation moved far from the starting structure.", "Spins are parallel out to 3.46 Å, and opposed in all of the Pu–Pu pairs at 3.55 Å and in all at 4.59 Å. The spins form alternating (−1 1 2) layers, 2.6 Å apart. The pairs that O bridges at over 140° are Pu–O–Pu at 4.59 Å (180°), all opposed.", "This is the lowest state found from 21 collinear starts. The list's distances and energies, per Pu, are from rougher runs with fewer k-points, on the structure relaxed from parallel spins. With the two compared states relaxed and with the full k-points, this state lies 3.8 meV per Pu below parallel spins. The list leaves out further states, from +0.1 up.", "The electrons with a U may settle in several states, and this is the lowest that a search found in this cell."]}}